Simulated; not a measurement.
{"material": "amorphous Co₇₄B₁₉P₇", "nominal_atomic_percent": {"B": 19.0, "Co": 74.0, "P": 7.0}, "how_its_cells_were_made": "The learned potential PET-OMat-S 1.0 cooled 4 melts of about 100 atoms (starting temperature 2400 to 2500 K) at 67 to 69 K/ps, with its pressure corrected to DFT's, to 45% of their starting temperature, and then to 300 K in a few ps. VASP, in r²SCAN at one k-point, with collinear spin from a ferromagnetic start, then relaxed each glass's atoms and volume at 0 K. So fast a quench leaves more disorder than a real glass has, and the composition may really crystallise or unmix.", "cell": "Number 3 of 4. One cell's values scatter about the glass's.", "atoms_in_the_cell": {"B": 19, "Co": 74, "P": 7}, "structure": {"method": "A learned potential's quench, relaxed in r²SCAN by VASP.", "cubic_cell_side_angstrom": 9.933, "positions_angstrom": {"B": [[1.71, 9.86, 5.94], [5.83, 6.53, 0.1], [7.18, 2.81, 2.24], [6.63, 8.56, 3.02], [8.23, 5.23, 1.5], [4.69, 4.84, 7.33], [4.19, 9.87, 9.9], [3.1, 6.59, 0.16], [4.27, 1.61, 5.01], [1.16, 7.45, 3.65], [1.64, 4.9, 8.45], [8.85, 4.53, 7.63], [3.16, 6.74, 4.3], [1.66, 0.11, 2.26], [9.05, 5.7, 4.68], [6.07, 5.66, 3.33], [8.96, 2.95, 2.23], [4.98, 3.13, 8.2], [6.38, 7.19, 5.99]], "Co": [[9.74, 0.99, 2.63], [9.59, 7.51, 5.33], [9.09, 6.82, 0.64], [4.14, 5.17, 3.46], [5.33, 8.83, 1.49], [3.25, 5.23, 5.81], [0.19, 4.6, 1.79], [4.17, 3.31, 1.73], [0.55, 8.42, 1.83], [6.96, 6.9, 1.85], [3.08, 3.61, 7.87], [9.38, 6.54, 2.93], [5.7, 8.98, 7.37], [1.0, 0.43, 0.31], [8.93, 6.71, 8.22], [9.4, 4.04, 5.57], [6.14, 0.31, 9.57], [7.99, 9.19, 1.19], [7.94, 5.83, 6.39], [8.44, 2.13, 6.68], [4.75, 3.21, 6.08], [8.38, 2.96, 8.9], [2.56, 0.89, 3.99], [5.06, 7.45, 3.76], [1.31, 5.5, 4.29], [4.69, 1.19, 7.47], [0.43, 1.56, 5.31], [7.18, 0.61, 3.12], [6.14, 4.59, 1.67], [1.28, 6.88, 9.28], [8.61, 8.71, 3.44], [3.55, 0.65, 1.76], [4.91, 0.19, 3.63], [4.47, 6.59, 1.54], [5.66, 1.52, 1.63], [7.39, 6.85, 4.27], [4.84, 4.79, 9.53], [6.68, 4.04, 7.53], [2.75, 8.56, 0.79], [7.85, 8.28, 6.95], [2.84, 9.89, 8.42], [5.7, 2.98, 3.74], [2.95, 8.53, 3.18], [0.58, 3.16, 3.63], [0.79, 9.36, 4.14], [8.45, 0.23, 8.66], [4.54, 7.98, 9.2], [2.02, 7.81, 5.51], [8.65, 9.92, 5.54], [7.14, 7.98, 9.35], [0.81, 5.78, 6.86], [0.6, 3.29, 7.66], [7.38, 5.28, 9.57], [6.48, 8.95, 5.03], [6.3, 1.28, 5.53], [5.94, 6.42, 7.85], [2.46, 4.62, 0.29], [2.63, 1.73, 6.35], [1.99, 6.47, 1.98], [0.25, 2.67, 0.3], [3.87, 9.56, 5.71], [6.3, 2.94, 9.83], [8.3, 2.23, 4.19], [8.1, 1.56, 0.91], [9.84, 4.84, 9.42], [1.91, 2.24, 1.91], [0.51, 0.82, 7.54], [0.5, 8.51, 7.41], [3.99, 2.01, 9.66], [3.27, 6.01, 8.17], [4.37, 7.32, 6.18], [3.12, 3.14, 4.24], [5.71, 5.34, 5.4], [7.95, 4.5, 3.36]], "P": [[2.31, 4.34, 2.5], [6.76, 1.59, 7.9], [1.94, 1.95, 8.86], [9.76, 8.64, 9.57], [1.66, 3.72, 5.8], [2.68, 7.95, 7.58], [7.08, 3.57, 5.43]]}}, "density": {"method": "The volume that VASP's r²SCAN gave after the learned potential's quench.", "known_error": "Against 31 measured amorphous metals it was 3% high on average, and its root-mean-square error in a change was 9%.", "g_per_cm3": 8.11}}